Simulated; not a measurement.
{"formula": "SrLu2Se4", "space_group": "Pnma", "property": "band gap", "method": {"name": "HSE06, without phonons or spin–orbit coupling, but for the values that name the coupling", "program": "dft", "known_error": "In our tests on 150 semiconductors to which it gave 1 to 4 eV, HSE06 missed the measured gap by 0.3 eV on average, and was up to about 1 eV too narrow in ionic ones."}, "notes": ["In our tests on 16 gaps under 4 eV, HSE06 with the coupling was 0.2 eV narrower than measured on average, and it can be 1 eV narrower in an ionic crystal."], "structure": {"cell": {"a": 12.409, "b": 4.047, "c": 14.651}, "sites": [["Sr", "4c", 0.2394, 0.25, 0.1667], ["Lu", "4c", 0.0601, 0.25, 0.3894], ["Lu", "4c", 0.0832, 0.25, 0.9027], ["Se", "4c", 0.0912, 0.25, 0.5762], ["Se", "4c", 0.2957, 0.25, 0.8331], ["Se", "4c", 0.3724, 0.25, 0.5302], ["Se", "4c", 0.4718, 0.25, 0.2844]], "relaxed_in": "r²SCAN+rVV10", "starting_structure": "a calculated one from the Materials Project"}, "values": {"band_gap_eV": 2.17, "gap_type": "direct", "valence_top_at": "Γ", "conduction_bottom_at": "Γ", "least_direct_gap_eV": 2.17, "band_gap_with_spin_orbit_eV": 2.09}, "ground_state": {"method": "r²SCAN+rVV10", "program": "dft", "energy_above_hull_meV_per_atom": 0, "band_gap_eV": 1.72, "magnetic_order": "none"}, "notes_on_the_results": {"notes": ["The gap with spin–orbit coupling is HSE06's, less the 0.08 eV that the coupling takes from the gap in r²SCAN on this structure."]}, "run_times": {"this_property": ["HSE06 single point with band energies (28 atoms, 12 k-points, bands at 2 k-points): 46 s on 32 vCPUs (AMD EPYC).", "r²SCAN single point (28 atoms, 12 k-points): 32 s on 4 vCPUs (AMD EPYC).", "r²SCAN single point (28 atoms, 81 k-points): 19 s on 16 vCPUs (AMD EPYC).", "r²SCAN single point with band energies (28 atoms, 12 k-points, bands at 45 k-points): 33 s on 16 vCPUs (AMD EPYC).", "r²SCAN single point with band energies (28 atoms, 12 k-points, bands at 4 k-points): 41 s on 4 vCPUs (AMD EPYC).", "r²SCAN+SOC single point with band energies (28 atoms, 12 k-points, with a search for the band edges over many further k-points): 89 s on 16 vCPUs (AMD EPYC).", "Together these used 67 vCPU-minutes.", "Of these, the runs added for a study of the band edges with spin–orbit coupling (methods run: r²SCAN, r²SCAN+SOC) used 42 vCPU-minutes.", "A calculation may also rest on runs that weren't added for it."]}}